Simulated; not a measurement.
{"formula": "C20H24Br2N8O6S2", "space_group": "P-1", "property": "Bader charges", "method": {"name": "r²SCAN+rVV10, with Bader's analysis of the density", "program": "our DFT code", "known_error": "In our tests on over 100 crystals, our DFT code's and VASP's mean charges of an element differed by 0.01 e in the median, and by about 0.3 e at most, in perchlorates, where our DFT code's match a calculation with all the electrons."}, "notes": ["Sites are numbered by element in the order of the structure's list, and are given only where an element's atoms differ by 0.05 e or more.", "A Bader charge is not an oxidation state: in a salt it's usually smaller, and in an alloy it also counts how the atoms share the space.", "Our own script averages the atoms' charges, and gives any maximum of the density on a bond between two like atoms of a non-metal or metalloid to those atoms.", "The remaining notes are on the crystal's structure and ground state.", "In a crystal of molecules, the gap in r²SCAN+rVV10 was typically 35 to 45% narrower than by G₀W₀ in our tests."], "structure": {"cell": {"a": 6.195, "b": 7.158, "c": 14.878, "alpha": 90.9, "beta": 101.46, "gamma": 92.41}, "sites": [["C", "2i", 0.0334, 0.2247, 0.2398], ["C", "2i", 0.0656, 0.1566, 0.1565], ["C", "2i", 0.1045, 0.9486, 0.9011], ["C", "2i", 0.1685, 0.8122, 0.734], ["C", "2i", 0.2788, 0.5435, 0.9811], ["C", "2i", 0.3048, 0.9858, 0.8741], ["C", "2i", 0.337, 0.9182, 0.79], ["C", "2i", 0.3751, 0.4768, 0.9108], ["C", "2i", 0.4043, 0.5656, 0.0692], ["C", "2i", 0.4309, 0.7698, 0.4077], ["H", "2i", 0.1078, 0.5793, 0.9661], ["H", "2i", 0.1635, 0.3078, 0.2841], ["H", "2i", 0.1699, 0.9146, 0.4304], ["H", "2i", 0.1735, 0.5768, 0.403], ["H", "2i", 0.2186, 0.1865, 0.1336], ["H", "2i", 0.2674, 0.3251, 0.5985], ["H", "2i", 0.2739, 0.0845, 0.5801], ["H", "2i", 0.2782, 0.4584, 0.8419], ["H", "2i", 0.3848, 0.048, 0.4009], ["H", "2i", 0.4347, 0.0654, 0.9202], ["H", "2i", 0.4308, 0.486, 0.4081], ["H", "2i", 0.4917, 0.9463, 0.7684], ["O", "2i", 0.0764, 0.8459, 0.5585], ["O", "2i", 0.1156, 0.5311, 0.6188], ["O", "2i", 0.4402, 0.7396, 0.6268], ["N", "2i", 0.0908, 0.0185, 0.9885], ["N", "2i", 0.3097, 0.9204, 0.405], ["N", "2i", 0.3392, 0.5995, 0.4112], ["N", "2i", 0.3564, 0.2098, 0.5953], ["S", "2i", 0.203, 0.7251, 0.6261], ["Br", "2i", 0.2722, 0.6593, 0.1647]], "relaxed_in": "r²SCAN+rVV10", "starting_structure": "a measured one from the Crystallography Open Database"}, "values": {"mean_charges_e": {"C": 0.19, "H": 0.29, "O": -1.41, "N": -1.12, "S": 3.4, "Br": -0.09}, "charges_of_unlike_sites_e": {"C1": -0.01, "C2": -0.02, "C3": 0.38, "C4": -0.21, "C5": 0.02, "C6": -0.02, "C7": 0.0, "C8": 0.02, "C9": -0.12, "C10": 1.85, "H1": 0.08, "H2": 0.09, "H3": 0.49, "H4": 0.51, "H5": 0.1, "H6": 0.51, "H7": 0.49, "H8": 0.09, "H9": 0.5, "H10": 0.09, "H11": 0.5, "H12": 0.09, "N1": -0.51, "N2": -1.31, "N3": -1.34, "N4": -1.33}, "mean_basin_volumes_Å3": {"C": 10.3, "H": 4.4, "O": 17.3, "N": 16.2, "S": 5.1, "Br": 36.4}}, "ground_state": {"method": "r²SCAN+rVV10", "program": "our DFT code", "energy_above_hull_meV_per_atom": 221, "magnetic_order": "none"}, "notes_on_the_results": {"notes": ["The basins leave out 3% of the cell, where the density is under 0.001 electrons per bohr³.", "The remaining notes are on the crystal's structure and ground state.", "Its volume ends 5% smaller than in the measured structure from which it began. The calculation leaves out thermal and zero-point expansion."]}, "run_times": {"this_property": ["Our DFT code, r²SCAN+rVV10 single point with Bader charges (62 atoms, 60 k-points): 60 s on 16 vCPUs (Intel Xeon)."]}}